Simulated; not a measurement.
{"formula": "AgSCN", "space_group": "C2/c", "property": "spin–orbit splittings at the band edges", "method": {"name": "r²SCAN with spin–orbit coupling", "program": "dft", "known_error": "In our tests on 11 semiconductors with no atom heavier than tellurium, r²SCAN's split-off energies were typically 5% under the measured ones (in Carrier and Wei, arXiv:cond-mat/0403409), while its gaps are usually too narrow, and its spin splittings have had only one test against measurement (Sakano et al., arXiv:1205.3005)."}, "notes": ["The bands, and so the gap, were made self-consistent with spin–orbit coupling, with no atom moved.", "The crystal has an inversion, which with time reversal keeps every level twofold, so no band's spins are split.", "Coordinates of k are in the reciprocal axes of the conventional cell.", "The remaining notes are on the crystal's structure and ground state.", "r²SCAN puts Cu's and Ag's filled d levels too high, so such a compound's gap is typically 0.6 to 1.1 eV too narrow, and can close."], "structure": {"cell": {"a": 8.751, "b": 8.066, "c": 8.129, "beta": 94.13}, "sites": [["Ag", "8f", 0.0955, 0.1426, 0.0996], ["C", "8f", 0.1426, 0.3936, 0.6103], ["N", "8f", 0.0574, 0.2978, 0.5478], ["S", "8f", 0.239, 0.0314, 0.8024]], "relaxed_in": "r²SCAN", "starting_structure": "a measured one from the Crystallography Open Database"}, "values": {"r²SCAN_gap_without_the_coupling_eV": 2.69, "r²SCAN_gap_with_the_coupling_eV": 2.68, "valence_top_at": "near k = (0.88, 0, −0.06)", "conduction_bottom_at": "Γ", "valence_spin_splitting_meV": 0, "valence_spin_splitting_coefficient_α_eV_Å": 0, "conduction_spin_splitting_meV": 0, "conduction_spin_splitting_coefficient_α_eV_Å": 0}, "measured": ["Measured on AgCSN (C2/c): band gap 3.4 eV (powder, nanostructure, diffuse reflectance)."], "ground_state": {"method": "r²SCAN", "program": "dft", "energy_above_hull_meV_per_atom": 268, "magnetic_order": "none"}, "notes_on_the_results": {"notes": ["Without the coupling, neither edge is a threefold level that lies clear of the other bands, so no split-off energy is given."]}, "run_times": {"this_property": ["r²SCAN+SOC single point with band energies (16 atoms, 32 k-points, with a search for the band edges): 5.3 min on 16 vCPUs (AMD EPYC)."]}}